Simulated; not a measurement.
{"material": "Fm-3m NdS(100) on Pm-3m VTc(100)", "family": "joints between two conductors", "design": {"substrate": "VTc", "film": "NdS", "fit": 1}, "method": "One abrupt interface between two stoichiometric slabs in vacuum, at 0 K, with the film strained to the substrate. Indices are on the axes of each space group's standard setting. Each crystal was relaxed beforehand in r²SCAN+rVV10 in VASP. The learned potential PET-MAD ranked its faces and endings, and with D3 chose the arrangement, and but for magnetic metals and some other magnets set the film's thinning and inner displacements and each slab's far face, which DFT holds as they are. r²SCAN+rVV10 in our DFT code (PAW, 480 eV, dipole correction) relaxed up to 6 Å on each side of the interface, and the same atoms of each slab alone, for up to three pairs of endings. The values are those of the pair with the highest work of separation less the cost of its two cuts, which is the potential's less what the bare slabs gain in DFT.", "check_against_measurements": {"summary": "The works were compared with published values for 30 pairs. The 6 pairs of solid elements, whose values rest on estimated surface energies, were 0.27 J/m² off (root mean square), but the 24 of a metal on a carbide, nitride or boride, mostly measured as liquid drops and then raised by 28% (the median by which the solid metals' calculated surface energies exceed their liquids' measured surface tensions), were 1.3 J/m² too high on average, and their differences hardly beat predicting none (1.15 against 1.26 J/m²). The work functions of 41 faces, nearly all of elements, were 0.31 eV off, and 0.11 eV too low on average. Works between other compounds, and the distance, are unchecked. About a fifth of the library was added after this comparison: most of its magnets, ordered alloys and semimetals, every crystal of over 24 atoms, and those with Pr, Nd or a noble gas.", "properties": {"work of separation": {"bar": "missed, with an error in a change of 1.18 J/m², against a bar of 0.45 and 1.44 for predicting no change", "least_change_taken_as_resolved": "1.45 J/m²"}, "contact potential": {"bar": "missed, with an error in a change of 0.41 eV, against a bar of 0.30 and 0.82 for predicting no change", "least_change_taken_as_resolved": "0.45 eV"}}}, "warnings": ["The 4f electrons of Nd are held in the core, as for a trivalent atom, by pslibrary's PAW files with an added f projector that was set by agreement with VASP.", "Nothing tests how far the two crystals would react in time, or whether this interface could be grown. Other faces, endings or oxygen contents can give very different values."], "substrate": {"formula": "VTc", "space_group": "Pm-3m", "lattice_lengths_A": [3.003, 3.003, 3.003], "face": "(100)", "cells_in_the_ending": 1, "outer_planes_before_relaxing": "Tc, V at 1.5 Å", "on_the_relaxed_bare_face": "each element's outermost atom lies at a depth of 0.0 Å for Tc and 1.3 Å for V", "bare_work_function_eV": 4.0}, "film": {"formula": "NdS", "space_group": "Fm-3m", "lattice_lengths_A": [5.735, 5.735, 5.735], "face": "(100)", "cells_in_the_ending": 1, "outer_planes_before_relaxing": "NdS, NdS at 2.9 Å", "on_the_relaxed_bare_face": "each element's outermost atom lies at a depth of 0.0 Å for S and 0.3 Å for Nd", "note": "The lattice lengths are the unstrained crystal's, and the bare levels the strained film's.", "bare_work_function_eV": 2.28}, "fit": "5 cells of NdS(100) on 9 of VTc(100), with [031] along [010], in 81.2 Å² and 122 atoms; the film is strained by −0.7% and −0.7% in the plane and +0.3% along its normal", "values": {"work_of_separation_J_per_m2": 2.18, "shortest_distance_across_A": 2.45, "contact_potential_eV": -1.71}, "standard_errors": {}, "definitions": {"work_of_separation_J_per_m2": "The energy to part the interface into two relaxed slabs, with the film still strained.", "shortest_distance_across_A": "The shortest distance between an atom of the substrate and one of the film.", "contact_potential_eV": "The film's work function less the substrate's, on the bare faces that join."}, "search": ["the learned potential PET-MAD, with D3's dispersion, relaxed 32 placings of 2 pairs of endings, and has a work of separation of 2.50 J/m² for this one", "VTc ends, before relaxing and in one cell of its face, in Tc, V at 1.5 Å", "NdS ends, before relaxing and in one cell of its face, in NdS, NdS at 2.9 Å", "the potential has no spin, and was given La in place of Nd"], "other_endings": ["in the same DFT with VTc ending in V, Tc at 1.5 Å, which ranks 0.30 J/m² behind: contact potential −1.74 eV and work of separation 1.86 J/m², with a bare work function of 4.02 eV for VTc and S–V nearest across (its joined cell's furthest atom, of V, moved 0.31 Å)"], "bonding": "shortest distance across 2.45 Å (S–Tc, the film's atom first); contacts within 1.17 times their covalent radii and 0.7 Å of both atoms' shortest: S–Tc 8.6 per nm² at 2.45–2.69 Å, Nd–Tc 9.9 per nm² at 2.70–3.12 Å, Nd–V 1.2 per nm² at 3.64 Å", "structure": {"cell_A": [[9.009, 0.0, 0.0], [0.0, 9.009, 0.0], [0.0, 0.0, 38.4]], "symbols": "V Tc V Tc V Tc V Tc V Tc V Tc V Tc V Tc V Tc V Tc V Tc V Tc V Tc V Tc V Tc V Tc V Tc V Tc V Tc V Tc V Tc V Tc V Tc V Tc V Tc V Tc V Tc V Tc V Tc V Tc V Tc V Tc V Tc V Tc V Tc V Tc Nd S Nd S Nd S Nd S Nd S Nd S Nd S Nd S Nd S Nd S Nd S Nd S Nd S Nd S Nd S Nd S Nd S Nd S Nd S Nd S Nd S Nd S Nd S Nd S Nd S", "substrate_atoms": 72, "positions_from_the_learned_potential_A": [[0.0, 0.0, 6.93], [1.5, 1.5, 8.2], [9.01, 0.0, 9.79], [1.5, 1.5, 11.23], [9.01, 9.0, 12.77], [1.49, 1.5, 14.2], [9.0, 0.01, 15.86], [1.5, 1.64, 17.14], [0.0, 3.0, 6.93], [1.5, 4.51, 8.2], [9.01, 3.0, 9.79], [1.5, 4.5, 11.23], [9.01, 3.0, 12.76], [1.51, 4.51, 14.2], [9.01, 2.95, 15.74], [1.46, 4.43, 17.13], [0.0, 6.01, 6.93], [1.5, 7.51, 8.2], [9.01, 6.01, 9.79], [1.5, 7.51, 11.23], [9.01, 6.01, 12.76], [1.5, 7.51, 14.21], [0.04, 6.03, 15.75], [1.59, 7.62, 17.17], [3.01, 0.0, 6.93], [4.5, 1.5, 8.2], [3.0, 0.0, 9.79], [4.5, 1.5, 11.23], [3.0, 0.0, 12.76], [4.51, 1.5, 14.18], [2.97, 0.02, 15.73], [4.5, 1.53, 17.03], [3.01, 3.0, 6.93], [4.5, 4.51, 8.2], [3.0, 3.0, 9.79], [4.5, 4.5, 11.23], [3.0, 3.01, 12.76], [4.51, 4.51, 14.21], [3.0, 3.05, 15.77], [4.59, 4.58, 17.2], [3.01, 6.01, 6.93], [4.5, 7.51, 8.2], [3.0, 6.01, 9.79], [4.5, 7.51, 11.23], [3.0, 6.01, 12.77], [4.51, 7.5, 14.21], [3.0, 5.99, 15.83], [4.38, 7.61, 17.12], [6.01, 0.0, 6.93], [7.51, 1.5, 8.2], [6.01, 0.0, 9.79], [7.51, 1.5, 11.23], [6.01, 9.0, 12.77], [7.51, 1.49, 14.21], [6.05, 8.98, 15.8], [7.41, 1.43, 17.2], [6.01, 3.0, 6.93], [7.51, 4.51, 8.2], [6.01, 3.0, 9.79], [7.51, 4.5, 11.23], [6.0, 3.0, 12.76], [7.5, 4.51, 14.18], [6.0, 2.99, 15.75], [7.52, 4.47, 16.98], [6.01, 6.01, 6.93], [7.51, 7.51, 8.2], [6.01, 6.01, 9.79], [7.51, 7.51, 11.23], [6.01, 6.01, 12.77], [7.51, 7.51, 14.22], [5.96, 6.03, 15.81], [7.69, 7.38, 17.19], [4.05, 2.13, 31.21], [3.15, 8.44, 31.47], [3.15, 8.44, 28.39], [4.05, 2.13, 28.37], [4.05, 2.13, 25.43], [3.15, 8.44, 25.43], [3.14, 8.43, 22.39], [5.84, 7.54, 22.46], [4.02, 2.13, 19.4], [3.12, 8.37, 19.33], [5.85, 7.54, 31.21], [4.95, 4.84, 31.47], [4.95, 4.84, 28.39], [5.85, 7.54, 28.37], [5.85, 7.54, 25.43], [4.95, 4.83, 25.43], [4.95, 4.83, 22.49], [7.66, 3.94, 22.43], [5.87, 7.57, 19.42], [4.96, 4.82, 19.65], [0.45, 0.33, 31.21], [8.55, 6.64, 31.47], [8.55, 6.64, 28.39], [0.44, 0.33, 28.37], [0.45, 0.33, 25.43], [8.55, 6.63, 25.43], [8.55, 6.64, 22.44], [2.24, 5.73, 22.47], [0.4, 0.31, 19.44], [8.54, 6.67, 19.55], [2.25, 5.74, 31.21], [1.35, 3.04, 31.47], [1.35, 3.03, 28.39], [2.25, 5.74, 28.37], [2.25, 5.73, 25.43], [1.35, 3.03, 25.43], [1.35, 3.03, 22.43], [4.04, 2.12, 22.43], [2.31, 5.74, 19.45], [1.35, 3.03, 19.37], [7.65, 3.94, 31.21], [6.75, 1.23, 31.47], [6.75, 1.23, 28.39], [7.65, 3.94, 28.37], [7.65, 3.93, 25.43], [6.75, 1.23, 25.43], [6.75, 1.24, 22.48], [0.45, 0.34, 22.47], [7.68, 3.95, 19.39], [6.77, 1.28, 19.63]], "relaxed_positions_A": [[0.0, 0.0, 6.93], [1.5, 1.5, 8.2], [9.01, 0.0, 9.79], [1.5, 1.5, 11.23], [9.01, 9.01, 12.79], [1.5, 1.5, 14.22], [9.02, 0.02, 15.87], [1.57, 1.61, 17.17], [0.0, 3.0, 6.93], [1.5, 4.51, 8.2], [9.01, 3.0, 9.79], [1.5, 4.5, 11.23], [9.01, 3.0, 12.77], [1.51, 4.51, 14.22], [8.99, 2.99, 15.77], [1.41, 4.4, 17.14], [0.0, 6.01, 6.93], [1.5, 7.51, 8.2], [9.01, 6.01, 9.79], [1.5, 7.51, 11.23], [9.02, 6.01, 12.77], [1.5, 7.51, 14.23], [0.02, 6.03, 15.77], [1.57, 7.57, 17.19], [3.01, 0.0, 6.93], [4.5, 1.5, 8.2], [3.0, 0.0, 9.79], [4.5, 1.5, 11.23], [3.0, 0.0, 12.77], [4.51, 1.51, 14.19], [2.99, 0.03, 15.75], [4.59, 1.41, 17.03], [3.01, 3.0, 6.93], [4.5, 4.51, 8.2], [3.0, 3.0, 9.79], [4.5, 4.5, 11.23], [3.01, 3.01, 12.78], [4.5, 4.51, 14.23], [3.03, 3.02, 15.8], [4.55, 4.53, 17.2], [3.01, 6.01, 6.93], [4.5, 7.51, 8.2], [3.0, 6.01, 9.79], [4.5, 7.51, 11.23], [3.0, 6.01, 12.78], [4.51, 7.5, 14.21], [3.0, 5.98, 15.85], [4.38, 7.56, 17.12], [6.01, 0.0, 6.93], [7.51, 1.5, 8.2], [6.01, 0.0, 9.79], [7.51, 1.5, 11.23], [6.01, 9.0, 12.77], [7.52, 1.5, 14.22], [6.05, 8.99, 15.78], [7.45, 1.49, 17.19], [6.01, 3.0, 6.93], [7.51, 4.51, 8.2], [6.01, 3.0, 9.79], [7.51, 4.5, 11.23], [6.01, 3.0, 12.77], [7.51, 4.51, 14.19], [6.01, 3.01, 15.78], [7.49, 4.58, 17.0], [6.01, 6.01, 6.93], [7.51, 7.51, 8.2], [6.01, 6.01, 9.79], [7.51, 7.51, 11.23], [6.01, 6.01, 12.78], [7.51, 7.52, 14.23], [5.97, 6.01, 15.8], [7.63, 7.43, 17.19], [3.98, 2.09, 31.05], [3.08, 8.4, 31.31], [3.08, 8.4, 28.23], [3.97, 2.09, 28.21], [3.98, 2.09, 25.27], [3.07, 8.4, 25.27], [3.07, 8.4, 22.29], [5.78, 7.49, 22.44], [3.88, 2.14, 19.58], [3.06, 8.35, 19.28], [5.78, 7.5, 31.05], [4.88, 4.8, 31.31], [4.88, 4.8, 28.23], [5.78, 7.5, 28.21], [5.78, 7.5, 25.27], [4.88, 4.79, 25.27], [4.86, 4.79, 22.39], [7.58, 3.89, 22.44], [5.8, 7.51, 19.57], [4.91, 4.77, 19.61], [0.37, 0.29, 31.05], [8.48, 6.6, 31.31], [8.48, 6.6, 28.23], [0.37, 0.29, 28.21], [0.37, 0.29, 25.27], [8.48, 6.59, 25.27], [8.49, 6.59, 22.32], [2.17, 5.7, 22.42], [0.31, 0.25, 19.49], [8.45, 6.59, 19.44], [2.17, 5.7, 31.05], [1.27, 3.0, 31.31], [1.27, 2.99, 28.23], [2.17, 5.7, 28.21], [2.17, 5.69, 25.27], [1.27, 2.99, 25.27], [1.28, 2.99, 22.32], [3.98, 2.08, 22.44], [2.25, 5.71, 19.55], [1.27, 2.99, 19.34], [7.58, 3.9, 31.05], [6.68, 1.19, 31.31], [6.68, 1.19, 28.23], [7.58, 3.9, 28.21], [7.58, 3.89, 25.27], [6.68, 1.19, 25.27], [6.68, 1.19, 22.35], [0.37, 0.28, 22.4], [7.62, 3.83, 19.59], [6.64, 1.22, 19.52]], "largest_force_eV_per_A": 0.068}, "run_times": ["structure search with the learned potential PET-MAD and D3 (122 atoms): 332 s on 16 vCPUs (AMD EPYC).", "r²SCAN+rVV10 relaxation of a slab in our DFT code, 5 runs (50 to 122 atoms): 35 to 870 s each on 16 vCPUs (AMD EPYC).", "r²SCAN+rVV10 single point of a slab in our DFT code, 5 runs (50 to 122 atoms): 17 to 504 s each on 16 vCPUs (AMD EPYC)."]}